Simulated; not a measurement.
{"material": "amorphous Si₉₃N₇ at 2.336 g/cm³", "nominal_atomic_percent": {"N": 7.0, "Si": 93.0}, "how_its_cells_were_made": "Learned potentials (NEPs) cooled 6 melts of about 101 atoms (starting temperature 2100 to 2400 K) at 3.7 to 230 K/ps, at the stated density. Of several coolings of each, the amorphous one of lowest energy was annealed by the learned potential PET-MAD. The amorphous ones were 4 from NEP89 and 2 from the NEP fitted to PBEsol. VASP, in r²SCAN+rVV10 without spin, then relaxed each glass's atoms at 0 K. Springs hindered gas molecules from forming while it was hot. The density is an input. So fast a quench leaves far more dangling bonds than a real film has, and the composition may really crystallise or unmix.", "cell": "Number 1 of 6. One cell's values scatter about the glass's.", "atoms_in_the_cell": {"N": 8, "Si": 96}, "structure": {"method": "A learned potential's quench, last relaxed in r²SCAN+rVV10 by our DFT code.", "cubic_cell_side_angstrom": 12.591, "positions_angstrom": {"N": [[7.31, 11.95, 8.24], [8.67, 0.13, 1.26], [6.79, 9.78, 10.28], [8.82, 1.53, 9.54], [6.77, 12.56, 10.91], [6.16, 1.87, 8.82], [9.26, 11.18, 11.44], [7.09, 10.68, 0.36]], "Si": [[8.22, 5.21, 4.51], [8.27, 3.69, 12.4], [9.83, 8.31, 9.64], [1.28, 3.31, 0.66], [9.78, 11.6, 0.51], [11.64, 5.92, 10.49], [6.87, 5.55, 11.93], [4.26, 12.43, 4.24], [0.19, 10.48, 7.36], [0.9, 10.68, 3.54], [10.4, 9.68, 4.56], [11.23, 4.42, 2.77], [5.77, 4.11, 6.2], [1.8, 10.9, 9.72], [0.03, 10.99, 11.24], [6.58, 8.27, 2.78], [2.27, 1.31, 1.48], [10.57, 11.43, 10.25], [2.89, 2.11, 10.26], [10.14, 3.11, 1.18], [0.59, 5.21, 1.88], [3.78, 9.6, 0.94], [8.87, 3.94, 6.44], [4.11, 5.73, 2.4], [5.03, 3.51, 2.31], [7.19, 7.38, 0.7], [1.26, 6.37, 7.06], [9.39, 1.28, 2.4], [11.92, 12.59, 0.17], [0.47, 12.53, 2.15], [5.63, 11.36, 7.88], [3.42, 0.55, 12.05], [7.15, 8.19, 7.0], [8.96, 3.18, 10.18], [9.62, 9.85, 2.25], [2.74, 4.05, 11.59], [7.65, 10.15, 3.6], [5.13, 9.33, 6.73], [11.58, 6.17, 6.59], [1.99, 12.37, 7.84], [11.89, 2.35, 12.36], [7.55, 8.47, 9.38], [2.15, 5.36, 3.62], [6.06, 9.35, 0.72], [3.83, 8.75, 4.82], [8.41, 4.89, 8.6], [7.7, 1.54, 3.99], [1.93, 3.29, 4.7], [11.83, 2.64, 8.52], [8.68, 11.28, 7.35], [6.63, 6.26, 5.77], [9.85, 6.24, 3.15], [7.29, 0.7, 9.41], [2.09, 3.94, 7.01], [6.56, 3.6, 3.99], [4.25, 0.22, 6.65], [4.94, 2.92, 9.5], [1.96, 7.29, 4.99], [6.99, 12.18, 1.28], [0.49, 8.32, 3.47], [10.3, 6.32, 8.57], [5.19, 7.03, 4.05], [10.37, 0.86, 8.99], [0.97, 7.48, 1.3], [4.17, 4.43, 7.86], [11.78, 11.5, 5.19], [3.5, 1.94, 3.34], [7.53, 11.0, 11.29], [11.44, 0.77, 3.63], [6.14, 1.91, 7.06], [6.79, 6.29, 9.71], [6.46, 12.19, 3.52], [11.28, 3.62, 10.51], [10.2, 0.25, 6.71], [8.37, 9.69, 5.74], [3.45, 10.84, 11.47], [9.42, 7.68, 1.24], [0.95, 7.38, 10.34], [1.56, 8.66, 8.45], [5.08, 10.18, 9.87], [5.09, 4.05, 11.58], [5.78, 0.65, 12.23], [3.23, 10.46, 3.29], [0.07, 8.74, 12.06], [8.38, 1.67, 6.17], [10.63, 7.65, 11.78], [3.25, 7.26, 0.71], [3.94, 8.53, 8.55], [4.47, 6.36, 9.21], [1.45, 2.03, 8.38], [11.17, 7.49, 4.6], [10.54, 10.12, 8.38], [6.24, 2.73, 0.44], [12.11, 2.92, 4.46], [2.93, 6.32, 11.06], [11.21, 3.8, 6.49]]}}, "density": {"method": "It's an input.", "g_per_cm3": 2.34}, "pressure": {"method": "The static pressure at that density, in r²SCAN+rVV10 by our DFT code.", "known_error": "It was within 1.5 GPa of VASP's in 19 films. It depends on the quench, and isn't a prediction of a deposited film's stress.", "gpa": -0.8}, "thermal_conductivity": {"method": "Calculated by the harmonic theory of Allen and Feldman, in r²SCAN+rVV10 without spin, by our plane-wave PAW DFT code. That relaxed the cell's atoms again at its volume, to 0.003 eV/Å, and found its force constants by perturbation theory, at 500 eV and the k-point (¼, ¼, ¼). They were interpolated to 4×4×4 wavevectors. The long-ranged forces of the Born charges are left out in this cell, where the filled and empty levels at that k-point, which may be a defect's, lie within 0.5 eV, and the levels there are smeared by 0.05 eV. A mode's diffusivity sums its couplings to the others by the heat flux, and we gave that sum's delta function a Gaussian's standard deviation of 1.1 meV, which is four spacings of the lower half of the modes. The modes have Bose–Einstein statistics, and the structure is frozen at every temperature. Anharmonicity, the long free paths of sound waves, any electrons' heat and a film's interfaces are left out.", "known_error": "It failed its check, and can read far too low. For 17 films of silicon nitride, silicon and carbon at room temperature, it gave a median 0.7 of the measured value, and 0.4 to 1.0 for eight in ten. It told them apart no better than one constant does. Hydrogenated silicon came out at a third of the measured value, and a bulk diamond-like carbon at under a tenth. Three carbon films read 0.8 to 1.5 at room temperature, and 0.4 to 0.9 at 100 K.", "cautions": ["Some of these results are doubtful; see the notes after them."], "at_300_k_w_per_m_k": 0.777, "along_x_y_and_z_at_300_k_w_per_m_k": [0.709, 0.844, 0.779], "by_temperature_w_per_m_k": {"100 K": 0.463, "150 K": 0.612, "200 K": 0.696, "250 K": 0.746, "300 K": 0.777, "400 K": 0.812, "500 K": 0.829, "600 K": 0.839}, "notes_on_the_results": {"cautions": ["In this cell, halving or doubling the Gaussian changes the value at 300 K by 11%.", "In this cell, halving or doubling the Gaussian changes the value at 100 K by 18%."]}}, "run_times": ["r²SCAN+rVV10 relaxation, perturbation theory and Allen–Feldman sums in our DFT code (104 atoms): 1,737 s on 16 vCPUs (AMD EPYC)."]}